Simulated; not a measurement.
{"formula": "ZrTiS4", "space_group": "C2/m", "property": "phonon spectrum", "method": {"name": "harmonic phonons by finite displacements in r²SCAN+rVV10", "program": "The DFT code for the forces and phonopy 4.13 for the interpolation, with our own scripts for the force constants and sums", "known_error": "In our tests of r²SCAN on insulators without moments, the highest optical frequency at Γ, without any longitudinal shift, was typically 1.3% from the measured one (91 crystals) and the entropy at 298 K 1.2% (62), with nine in ten within about 6 and 4%, but one soft polar mode was 30% too low."}, "notes": ["The force constants are from frozen waves at 6 distinct wavevectors, on a superlattice that is at least 7 Å across.", "The LO–TO splitting is from Born charges and ε∞ found by perturbation theory with r²SCAN.", "The optical frequencies at Γ are without the shift of the longitudinal modes.", "The sums over the modes are given whether or not the crystal survives to each temperature, and leave out anharmonicity and thermal expansion.", "An instability between the calculated wavevectors could be missed, as could a weak one to a uniform strain.", "The Debye temperature is that of a Debye spectrum with the same mean frequency, and can lie far from the usual one, which rests on the sound waves.", "The dispersion's lines are in the reciprocal axes of the conventional cell, and run from Γ up to the wave that doubles the primitive cell. A point with * is interpolated, which is least sure for the lowest branches, and can make a real mode imaginary. At ζ = 0 the longitudinal modes have their shift for that direction. On a superlattice under 10 Å across, a low mode with * can be off by half or more, as one was in our test of HfVGe.", "Wavevectors q are in the reciprocal axes of the conventional cell."], "caution": "Some of these results are doubtful; see the notes after them.", "values": {"has_imaginary_modes": false, "highest_frequency_cm-1": 376, "optical_frequencies_at_gamma_cm-1": [43, 77, 133, 136, 202, 209, 226, 246, 264, 278, 285, 320, 342, 345, 350], "highest_longitudinal_frequency_at_gamma_cm-1": 371, "frequencies_at_zone_boundary_cm-1": {"q = (1/2, 1/2, 1/2)": [27, 65, 92, 112, 172, 189, 204, 208, 223, 242, 266, 277, 284, 292, 318, 342, 343, 352], "q = (1, 0, 0)": [29, 32, 50, 63, 80, 137, 143, 210, 213, 224, 244, 261, 278, 283, 314, 340, 351, 376], "q = (1, 0, 1/2)": [48, 66, 77, 83, 131, 143, 160, 206, 225, 250, 263, 269, 304, 310, 323, 338, 343, 352], "q = (0, 0, 1/2)": [58, 65, 77, 85, 135, 146, 162, 208, 223, 251, 259, 270, 298, 309, 320, 326, 357, 361], "q = (1/2, 1/2, 0)": [59, 65, 134, 170, 194, 208, 224, 226, 229, 256, 266, 268, 308, 310, 313, 327, 328, 338]}, "dispersion_cm-1": {"(ζ, 0, 0)": {"ζ = 0": [0, 0, 0, 43, 77, 133, 136, 203, 209, 226, 246, 264, 279, 285, 320, 342, 345, 371], "ζ = 1/4*": [12, 13, 24, 44, 77, 134, 137, 204, 210, 226, 246, 263, 279, 285, 319, 342, 346, 372], "ζ = 1/2*": [22, 23, 44, 46, 78, 135, 139, 207, 211, 225, 245, 262, 278, 284, 317, 341, 348, 373], "ζ = 3/4*": [27, 30, 49, 58, 79, 137, 142, 209, 213, 224, 245, 261, 278, 283, 315, 340, 350, 375], "ζ = 1": [29, 32, 50, 63, 80, 137, 143, 210, 213, 224, 244, 261, 278, 283, 314, 340, 351, 376]}, "(0, ζ, 0)": {"ζ = 0": [0, 0, 0, 77, 103, 136, 191, 202, 226, 246, 264, 278, 285, 320, 342, 344, 345, 350], "ζ = 1/4*": [61, 65, 97, 155, 171, 175, 201, 226, 238, 255, 256, 271, 296, 307, 321, 326, 329, 353], "ζ = 1/2*": [59, 66, 134, 170, 193, 209, 223, 226, 229, 256, 266, 268, 308, 309, 315, 325, 329, 338], "ζ = 3/4*": [65, 78, 99, 153, 175, 176, 207, 219, 243, 253, 259, 275, 296, 303, 318, 324, 326, 341], "ζ = 1": [29, 32, 50, 63, 80, 137, 143, 210, 213, 224, 244, 261, 278, 283, 314, 340, 351, 376]}, "(0, 0, ζ)": {"ζ = 0": [0, 0, 0, 43, 78, 133, 191, 209, 226, 246, 264, 271, 285, 320, 325, 342, 345, 361], "ζ = 1/8*": [22, 27, 49, 50, 78, 134, 190, 209, 226, 246, 263, 266, 288, 317, 326, 335, 354, 361], "ζ = 1/4*": [40, 47, 66, 78, 93, 134, 185, 209, 225, 246, 262, 263, 293, 312, 326, 330, 359, 361], "ζ = 3/8*": [53, 60, 78, 80, 127, 135, 174, 208, 224, 249, 260, 267, 297, 309, 323, 326, 357, 362], "ζ = 1/2": [58, 65, 77, 85, 135, 146, 162, 208, 223, 251, 259, 270, 298, 309, 320, 326, 357, 361]}}, "density_of_states": {"bin_width_cm-1": 20, "percent_of_modes": [0, 1, 4, 8, 4, 3, 3, 3, 4, 7, 8, 7, 7, 10, 6, 10, 10, 7, 1]}, "mean_frequency_cm-1": 223, "mean_frequency_by_element_cm-1": {"Zr": 152, "Ti": 184, "S": 251}, "debye_temperature_of_the_mean_frequency_K": 428, "widest_gap_cm-1": 0, "zero_point_energy_meV_per_atom": 41.5, "vibrational_free_energy_meV_per_atom": {"50 K": 41, "100 K": 38, "200 K": 24, "298 K": 0, "600 K": -115, "1000 K": -326}, "vibrational_entropy_J_per_K_mol_atoms": {"50 K": 2.6, "100 K": 8.1, "200 K": 19.2, "298 K": 27.7, "600 K": 44.1, "1000 K": 56.6}, "isochoric_heat_capacity_J_per_K_mol_atoms": {"50 K": 4.7, "100 K": 11.9, "200 K": 19.8, "298 K": 22.4, "600 K": 24.3, "1000 K": 24.7}, "isochoric_specific_heat_at_298_K_J_per_g_K": 0.502, "mean_on_site_force_constant_N_per_m": {"Zr": 178, "Ti": 129, "S": 129}, "rms_displacement_along_one_axis_at_298_K_Å": {"Zr": 0.105, "Ti": 0.13, "S": 0.09}, "rms_displacement_along_one_axis_at_0_K_Å": {"Zr": 0.043, "Ti": 0.055, "S": 0.05}, "rms_displacement_by_axis_at_298_K_Å": {"Zr": {"a": 0.135, "b": 0.075, "c": 0.099}, "Ti": {"a": 0.128, "b": 0.128, "c": 0.102}, "S": {"a": 0.092, "b": 0.084, "c": 0.092}}}, "structure": {"cell": {"a": 13.111, "b": 3.549, "c": 6.15, "beta": 117.79}, "sites": [["Zr", "2a", 0, 0, 0], ["Ti", "2d", 0, 0.5, 0.5], ["S", "4i", 0.121, 0, 0.7741], ["S", "4i", 0.3758, 0, 0.6961]], "relaxed_in": "r²SCAN+rVV10", "starting_structure": "a calculated one from the Alexandria database"}, "ground_state": {"method": "r²SCAN+rVV10", "program": "dft", "energy_above_hull_meV_per_atom": 24, "magnetic_order": "none"}, "notes_on_the_results": {"notes": ["The zone's boundary is listed only where a wave doubles the cell. The softest mode there has 90% of its kinetic energy on Ti. Ti moves furthest.", "The spectrum has no gap wider than 6 cm⁻¹.", "The displacements are rough, since they rest on long waves that slide layers, chains or molecules past one another.", "The remaining notes are on the crystal's structure and ground state.", "At its size, the gap in r²SCAN+rVV10 is typically 20 to 40% too narrow, by our tests, and can be under half the real one."]}, "run_times": {"this_property": ["r²SCAN+rVV10 single point (6 atoms, 480 k-points): 18 s on 4 vCPUs (Intel Xeon).", "r²SCAN+rVV10 single point, 57 runs: from 5 s (6 atoms, 480 k-points) to 56 s (12 atoms, 240 k-points) on 16 vCPUs, summing to 21 min.", "r²SCAN DFPT permittivity and Born charges with their ground state (6 atoms, 288 k-points, 1,296-point k-mesh for the density and further k-points of its own for the field's response): 52 s on 16 vCPUs (AMD EPYC).", "phonopy, phonon spectrum and thermal properties from given force constants (6 atoms): 2 s on 4 vCPUs (AMD EPYC).", "phonopy, phonon density of states from given force constants (6 atoms): 1 s on 4 vCPUs (AMD EPYC).", "phonopy, phonon dispersion from given force constants (6 atoms): 1 s on 4 vCPUs (AMD EPYC).", "Together these used 5.8 vCPU-hours."]}}